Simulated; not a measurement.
{"formula": "C14H12N4O3", "space_group": "P-1", "property": "relaxed structure and formation energy", "method": {"name": "r²SCAN+rVV10", "program": "dft", "known_error": "On molecular and organic crystals with hydrogen in our tests, none with a Hubbard U, it put 14 formation energies 0.1 eV per atom below their measured enthalpies, and made volumes 5% too small, on average. Its competing phases and elements may have used any of our builds. Put on one zero, their energies agreed within 0.13 meV per atom in nine of ten, but about one magnetic run in fifty ended in another state."}, "notes": ["The hull is built from a list of measured and predicted phases of these elements, in the same method. Most of those were relaxed by a learned potential and then loosely by DFT, which in a few left the potential's cell as it was.", "The formation energy leaves out zero-point energy, which matters with so much hydrogen.", "The cohesive energy is relative to free atoms, and not to free molecules.", "An organic compound can lie far above the hull and still keep, since its bonds change only over high barriers.", "The groups are judged by their atoms' distances, and leave out bonds to metals.", "A label such as C1 counts that element's sites, in the structure's order.", "The formation energy is relative to graphite, H₂ molecules, O₂ molecules and N₂ molecules.", "Our list of phases has no other structure of this formula, so none was compared.", "In a crystal of molecules, the gap in r²SCAN+rVV10 was typically 35 to 45% narrower than by G₀W₀ in our tests."], "structure": {"cell": {"a": 6.722, "b": 7.349, "c": 12.387, "alpha": 86.88, "beta": 89.97, "gamma": 79.05}, "sites": [["C", "2i", 0.0034, 0.4584, 0.2607], ["C", "2i", 0.0832, 0.4468, 0.3649], ["C", "2i", 0.1054, 0.5246, 0.1742], ["C", "2i", 0.0984, 0.883, 0.886], ["C", "2i", 0.1942, 0.0587, 0.729], ["C", "2i", 0.2457, 0.9506, 0.6288], ["C", "2i", 0.2663, 0.9759, 0.4402], ["C", "2i", 0.2673, 0.5012, 0.3824], ["C", "2i", 0.2881, 0.5818, 0.1926], ["C", "2i", 0.3203, 0.744, 0.0114], ["C", "2i", 0.3465, 0.273, 0.9742], ["C", "2i", 0.3702, 0.5692, 0.2967], ["C", "2i", 0.4557, 0.9002, 0.8569], ["C", "2i", 0.4857, 0.7938, 0.9572], ["H", "2i", 0.0031, 0.3929, 0.4316], ["H", "2i", 0.0543, 0.0768, 0.1475], ["H", "2i", 0.0445, 0.5305, 0.0932], ["H", "2i", 0.032, 0.1166, 0.7286], ["H", "2i", 0.1401, 0.5829, 0.7533], ["H", "2i", 0.1604, 0.8829, 0.4299], ["H", "2i", 0.1896, 0.2617, 0.9853], ["H", "2i", 0.2496, 0.0863, 0.3771], ["H", "2i", 0.2741, 0.1747, 0.7285], ["H", "2i", 0.3312, 0.4919, 0.4633], ["H", "2i", 0.4196, 0.8946, 0.4418], ["H", "2i", 0.5142, 0.6104, 0.3092], ["O", "2i", 0.2255, 0.0664, 0.5409], ["O", "2i", 0.294, 0.7841, 0.6278], ["O", "2i", 0.4181, 0.0418, 0.1999], ["N", "2i", 0.1251, 0.7848, 0.9773], ["N", "2i", 0.2468, 0.9427, 0.8269], ["N", "2i", 0.3935, 0.6518, 0.1058], ["N", "2i", 0.4021, 0.3573, 0.8855]], "relaxed_in": "r²SCAN+rVV10", "before_relaxation": {"source": "a measured one from the Crystallography Open Database", "space_group": "P-1", "cell": {"a": 6.863, "b": 7.613, "c": 12.495, "alpha": 87.04, "beta": 89.61, "gamma": 79.97}, "sites": [["C", "2i", 0.0068, 0.4662, 0.2592], ["C", "2i", 0.0892, 0.4474, 0.3613], ["C", "2i", 0.1065, 0.5332, 0.1728], ["C", "2i", 0.1084, 0.8833, 0.8873], ["C", "2i", 0.2056, 0.0547, 0.7304], ["C", "2i", 0.2479, 0.948, 0.6306], ["C", "2i", 0.2652, 0.972, 0.4419], ["C", "2i", 0.2726, 0.496, 0.3769], ["C", "2i", 0.2892, 0.5839, 0.1901], ["C", "2i", 0.3244, 0.7466, 0.0103], ["C", "2i", 0.3485, 0.2727, 0.9768], ["C", "2i", 0.3736, 0.5646, 0.2921], ["C", "2i", 0.46, 0.9008, 0.8573], ["C", "2i", 0.487, 0.7953, 0.9566], ["H", "2i", 0.0208, 0.4018, 0.4199], ["H", "2i", 0.0225, 0.0844, 0.1401], ["H", "2i", 0.0505, 0.5443, 0.103], ["H", "2i", 0.0636, 0.1085, 0.7319], ["H", "2i", 0.1185, 0.5668, 0.752], ["H", "2i", 0.1638, 0.898, 0.4324], ["H", "2i", 0.216, 0.2598, 0.9927], ["H", "2i", 0.2571, 0.0626, 0.3827], ["H", "2i", 0.2833, 0.1529, 0.7277], ["H", "2i", 0.3298, 0.4822, 0.4465], ["H", "2i", 0.3964, 0.8966, 0.4424], ["H", "2i", 0.4986, 0.5979, 0.3036], ["O", "2i", 0.2329, 0.0595, 0.5432], ["O", "2i", 0.285, 0.788, 0.6299], ["O", "2i", 0.4142, 0.0429, 0.1986], ["N", "2i", 0.1303, 0.7875, 0.9775], ["N", "2i", 0.2561, 0.942, 0.8281], ["N", "2i", 0.3938, 0.6543, 0.103], ["N", "2i", 0.4034, 0.357, 0.8889]]}}, "values": {"formation_energy_eV_per_atom": -0.166, "energy_above_hull_meV_per_atom": 244, "cohesive_energy_eV_per_atom": 5.13, "band_gap_eV": 3.3, "gap_is_direct": false, "least_direct_gap_eV": 3.31, "density_g_per_cm3": 1.57, "volume_Å3_per_atom": 9.09, "magnetic_order": "none", "covalent_groups_of_non_metals_per_formula_unit": {"C14H12N4O3": 1}, "dimensions_of_bonding": 0, "is_polar": false, "nearest_neighbours_Å": {"C–H": 1.08, "C–O": 1.21, "C–N": 1.3, "C–C": 1.39}, "neighbours": {"C1, C2, C3, C8 and C12": "1 H at 1.08 Å and 2 C at 1.39 Å (C–C–C 119 to 121°)", "C4": "1 H at 1.09 Å and 2 N at 1.30 and 1.36 Å (N–C–N 126°)", "C5": "2 H at 1.09 Å (107° apart), 1 N at 1.45 Å and 1 C at 1.51 Å (N–C–C 112°)", "C6": "2 O at 1.21 and 1.34 Å (125° apart) and 1 C at 1.51 Å", "C7": "3 H at 1.09 Å and 1 O at 1.45 Å", "C9": "2 C at 1.39 Å and 1 N at 1.41 Å", "C10": "2 N at 1.35 and 1.36 Å and 1 C at 1.40 Å", "C11": "1 H at 1.08 Å, 1 N at 1.32 Å and 1 C at 1.41 Å (N–C–C 111°)", "C13": "1 O at 1.22 Å, 1 N at 1.42 Å and 1 C at 1.43 Å", "C14": "3 C (1 at 1.40, 1 at 1.41 and 1 at 1.43 Å)", "H1, H2, H3, H4, H5, H6, H7, H8, H9, H10, H11 and H12": "1 C at 1.08 to 1.09 Å", "O1": "2 C at 1.34 and 1.45 Å (114° apart)", "O2 and O3": "1 C at 1.21 to 1.22 Å", "N1": "2 C at 1.30 and 1.35 Å (114° apart)", "N2": "3 C (1 at 1.36, 1 at 1.42 and 1 at 1.45 Å)", "N3": "2 C at 1.36 and 1.41 Å and 1 N at 1.37 Å", "N4": "1 C at 1.32 Å and 1 N at 1.37 Å (C–N–N 107°)"}, "lowest_mixture_of_other_formulas": [{"formula": "NH4CH2O2N", "space_group": "Ibam", "share_of_atoms": 0.5, "formation_energy_eV_per_atom": -0.731, "structure_is_from": "the Materials Project"}, {"formula": "C", "share_of_atoms": 0.379}, {"formula": "NH3", "space_group": "P2_13", "share_of_atoms": 0.121, "formation_energy_eV_per_atom": -0.365, "structure_is_from": "the Materials Project"}], "energy_above_that_mixture_meV_per_atom": 244}, "measured": ["Measured at 173 K: a = 6.863 Å, b = 7.613 Å, c = 12.495 Å, α = 87.04°, β = 89.61° and γ = 79.97° (Yathirajan et al., Acta Crystallographica E, 2007; COD 2213359). The relaxed volume is 6.6% smaller. In the measured cell, the relaxed fractional coordinates put every atom but H within 0.09 Å of its measured place, and every H within 0.24 Å. A measured place of H is often rough, above all where it was found with X-rays, which hardly see H and put it too near the atom that it is bonded to."], "notes_on_the_results": {"notes": ["DFT reaches this structure both by itself and after a learned potential has taken the relaxation's first steps. No distortion of lower symmetry was looked for, except any that an order of spins or orbitals brings, so the crystal may be unstable against one.", "Its volume ends 7% smaller than in the measured structure from which it began. The calculation leaves out thermal and zero-point expansion.", "The strongest bonds, judged by their lengths, form separate C₁₄H₁₂O₃N₄ groups, and the shortest contact between those is H–H at 2.16 Å. Between atoms other than H it is C–C at 3.13 Å.", "No moments survive from a start with parallel spins.", "The band gap is indirect, from the zone-boundary point k = (0.5, 0, 0) to a point near k = (0.27, −0.13, 0.33). At their nearest, the two edges' k-points lie 0.29 Å⁻¹ apart. The least direct gap lies at the zone-boundary point k = (0.5, 0, −0.5). Here k is in the reciprocal axes of the conventional cell."]}, "run_times": {"relaxation_and_ground_state": ["The learned potential PET-MAD, first guess at the structure, which DFT may not use (66 atoms): 36 s on 4 vCPUs (Intel Xeon).", "r²SCAN+rVV10 single point, 2 runs (66 atoms, 18 k-points, spin-polarised): 13 to 14 s each on 16 vCPUs (AMD EPYC).", "r²SCAN+rVV10 relaxation, 5 runs (66 atoms): from 12 s (18 k-points, 2 steps) to 40 s (18 k-points, 15 steps) on 16 vCPUs (AMD EPYC), summing to 1.8 min.", "r²SCAN+rVV10 single point with band energies, 3 runs (66 atoms, 18 k-points): from 7 s (bands at 15 k-points) to 52 s (bands at 88 k-points) on 16 vCPUs, summing to 79 s.", "Together these used 59 vCPU-minutes."]}}